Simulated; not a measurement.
{"formula": "BaMgAlSi2", "space_group": "I-4m2", "property": "electric field gradients and quadrupole couplings", "method": {"name": "r²SCAN", "program": "dft", "known_error": "In our tests on 74 crystals, 83 quadrupole couplings of various elements lay typically 10% from the measured ones, and within 25% four times in five, though small ones can be far off."}, "notes": ["The gradients are for atoms at rest. Vzz is the tensor's principal value of largest size. A coupling is the size of eQVzz/h, for the isotope's tabulated quadrupole moment Q (Stone, IAEA, INDC(NDS)-0833, 2021)."], "caution": "Some of these results are doubtful; see the notes after them.", "values": {"sites": {"Ba": {"Vzz_1e21_V_per_m2": 6.4, "asymmetry": 0.0, "isotope": "137Ba", "quadrupole_coupling_size_MHz": 36.5, "highest_NQR_line_MHz": 18.3}, "Mg": {"Vzz_1e21_V_per_m2": -0.37, "asymmetry": 0.0, "isotope": "25Mg", "quadrupole_coupling_size_MHz": 1.79, "highest_NQR_line_MHz": 0.538}, "Al": {"Vzz_1e21_V_per_m2": 0.09, "asymmetry": 0.0, "Vzz_axis": "along c", "isotope": "27Al", "quadrupole_coupling_size_MHz": 0.318, "highest_NQR_line_MHz": 0.095}, "Si": {"Vzz_1e21_V_per_m2": -4.93, "asymmetry": 0.72}}}, "structure": {"cell": {"a": 4.454, "c": 11.377}, "sites": [["Ba", "2a", 0, 0, 0], ["Mg", "2c", 0, 0.5, 0.25], ["Al", "2d", 0, 0.5, 0.75], ["Si", "4e", 0, 0, 0.3825]], "relaxed_in": "r²SCAN", "starting_structure": "a calculated one from the Alexandria database"}, "ground_state": {"method": "r²SCAN", "program": "dft", "energy_above_hull_meV_per_atom": 58, "magnetic_order": "none"}, "notes_on_the_results": {"notes": ["By Löwdin's projections, Al's p orbital along the axis of Vzz holds 0.68 electrons, and the two across it 0.75 each on average. These counts move charge from anions to cations, so they compare only between sites with like neighbours, and to about 0.03 electron. In our tests an imbalance of under 0.2 electron followed the gradient poorly.", "At Ba, Mg and Si, a coarser mesh of k-points may change the gradient by up to a quarter, or by 0.04 × 10²¹ V/m² where it is small."]}, "run_times": {"this_property": ["r²SCAN single point with electric field gradients (5 atoms, 3,888 k-points): 8 s on 16 vCPUs (AMD EPYC).", "r²SCAN single point with electric field gradients (5 atoms, 1,600 k-points): 17 s on 4 vCPUs (AMD EPYC).", "r²SCAN single point (5 atoms, 864 k-points): 11 s on 4 vCPUs (AMD EPYC).", "Together these used 4.0 vCPU-minutes."]}}